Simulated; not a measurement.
{"formula": "Ca2SnIrO6", "space_group": "P2_1/c", "property": "effective masses", "method": {"name": "r²SCAN without spin–orbit coupling or phonons, as the bare bands' conductivity masses, averaged over each edge's carriers at 300 K", "program": "The DFT code and BoltzTraP2 26.3.1"}, "notes": ["A carrier's mass is the harmonic mean over directions.", "The distance to the next band is the least at one k-point, among the states within 0.1 eV of the edge.", "Spin–orbit coupling on its heavy atoms can change the masses markedly.", "The moments are held in their order, which a real crystal may have lost at 300 K. Another order, even of nearly the same energy, can halve or double a heavy mass.", "Values are capped at 50 mₑ. A heavier mass is only rough, and the interpolation's noise can make it far too light.", "The remaining notes are on the crystal's structure and ground state.", "With spin–orbit coupling a gap in r²SCAN is usually too narrow, so it needn't be nearer the real one than the gap without.", "The magnetic orders were compared without spin–orbit coupling, which is strong on Ir, and can change which is lowest.", "r²SCAN can choose the wrong magnetic order, or give one to a crystal that really has none."], "caution": "Some of these results are doubtful; see the notes after them.", "values": {"electron_mass_mₑ": 11, "electron_masses_by_direction_mₑ": {"along c": 5.2, "along b": 13, "normal to the bc plane": "over 50"}, "electron_density_of_states_mass_mₑ": 12, "effective_density_of_conduction_states_at_300_K_per_cm3": 1.1e+21, "distance_to_the_next_conduction_band_of_its_spin_eV": 0.0, "hole_mass_mₑ": 5.3, "hole_masses_by_direction_mₑ": {"along b": 3.4, "at 14° from the normal to the ab plane": 5.4, "at 14° from a": 11}, "hole_density_of_states_mass_mₑ": 9.4, "effective_density_of_valence_states_at_300_K_per_cm3": 7.2e+20, "distance_to_the_next_valence_band_of_its_spin_eV": 0.0}, "structure": {"cell": {"a": 5.426, "b": 5.683, "c": 9.392, "beta": 124.32}, "sites": [["Ca", "4e", 0.2683, 0.058, 0.7505], ["Sn", "2a", 0, 0, 0], ["Ir", "2d", 0.5, 0, 0.5], ["O", "4e", 0.151, 0.0404, 0.2556], ["O", "4e", 0.2527, 0.6973, 0.0524], ["O", "4e", 0.3595, 0.1982, 0.0538]], "relaxed_in": "r²SCAN", "starting_structure": "a calculated one from the Alexandria database"}, "ground_state": {"method": "r²SCAN", "program": "dft", "energy_above_hull_meV_per_atom": 57, "magnetic_order": "antiferromagnetic"}, "notes_on_the_results": {"notes": ["Electrons: 5.23 mₑ along c, 12.8 along b and 80 normal to the bc plane, with a harmonic mean of 10.6. Their density-of-states mass, with all bands and valleys, is 12.1 mₑ. At the edge's own wavevector, the next band of its spin lies 0.13 eV higher. Among the states within 0.1 eV of the edge, that vertical distance falls to zero.", "The gap of these bands, 0.38 eV, is well under HSE06's, 1.68, but HSE06 can overstate the gaps of such compounds, so either may be the nearer.", "The real crystal may be a metal, without these band edges.", "The magnetic cell is twice as large as the crystal's primitive cell. That folds the bands, so the next band can be the same one, brought from another wavevector.", "The remaining notes are on the crystal's structure and ground state.", "The ground state's band edges weren't searched for again with spin–orbit coupling, so its gap with that may be too wide.", "Without a U, the gap in r²SCAN of a compound with moments on an open d shell can be several times too narrow."], "on_the_method": {"known_error": "We have no test on magnets or on bands as narrow as its electrons' and holes', whose masses depend strongly on the functional, and whose real carriers often hop as small polarons."}}, "run_times": {"this_property": ["r²SCAN single point with band energies, 6 runs (40 atoms, 80 k-points, spin-polarised): from 34 s (bands at 2 k-points) to 4.4 min (bands at 320 k-points) on 16 vCPUs (AMD EPYC), summing to 16 min.", "BoltzTraP2, band interpolation and Boltzmann transport (40 atoms, 20 bands, 479 irreducible k-points): 7 s on 4 vCPUs (Intel Xeon).", "Together these used 4.3 vCPU-hours."]}}